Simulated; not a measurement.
{"title": "Diffusion of Li through CsCl-type RuSi, by Si vacancies", "series": ["Guests in CsCl-type RuSi, on the Si site", "Li in silicides, on a non-metal's site"], "method": "Plane-wave PAW DFT in our DFT code, in a neutral periodic cell of the ideal crystal, of fixed size, at 0 K, with no zero-point energy or spin–orbit coupling. The learned potential PET-OMat-S 1.0 proposed starting structures, and gives none of the values. r²SCAN relaxed them with quicker settings: a 2×2×2 k-mesh, a smearing of 0.2 eV, coarser grids, larger cores for a host's late metals, and plane waves that fade out around 390 eV. r²SCAN's energies are single points at those structures, on a 6×6×6 mesh (interpolated from a coarser one) with that cutoff at 450 eV and a search for lower electronic and magnetic states, and are extrapolated from a smearing of 0.1 eV to none. PBEsol, RPBE and optB86b-vdW gave single points on the coarse mesh, with spin only where r²SCAN has moments and with those structures stretched to each one's own lattice, and take r²SCAN's correction for the mesh.", "search": "The potential found 11 forms and tried 32 paths between them. r²SCAN then made 10 relaxations, screened the saddles that could matter by single points, and made 2 climbing-image elastic bands, from bent starts. No saddle's vibrations were calculated. The search allows one vacancy, within 5.3 Å of the guest, and at most one host atom on a wrong site, so it leaves out clusters of vacancies. This is diffusion through the perfect lattice, while in a real film grain boundaries are often much faster.", "definitions": "The migration barrier is the highest saddle of the lowest path found on which the guest can travel without end, over the defect's lowest form. The pair has to travel as a whole, so the vacancy must also get round the guest, or leave it and come back. A binding energy is positive where the two attract. The activation energies are the highest saddle over the lone guest on its site, with and without the cost of making the vacancy, and hold at low temperature while few guests are paired. But where a vacancy costs less than the binding energy, most guests on these sites are paired in equilibrium, so the one with equilibrium vacancies counts from the pair, and equals the migration barrier. Clusters aren't allowed for. A guest that prefers another sort of site has to pay that difference too. A removed host atom goes to a reservoir at either of two limits. Each is where the host meets that pure element (hexagonal close-packed Ru; diamond-cubic Si) or, if that comes first, where the other element's vacancies cost nothing. Each method has its own limits, which are named as in r²SCAN. These are outer bounds, which ignore antisites, the host's other compounds and any that the guest would form. A relaxation volume is by how much the defect would swell a free crystal, and directions are on the conventional cell's three axes.", "known_errors": "Against measurements, the main method's activation energies with equilibrium vacancies, taken at a pure element's chemical potential or midway between the two and not at these records' narrower limits, were 51% off on average (2.25 eV, and at worst 101% too high, for Mo in MoSi₂) for 10 cases in TiC, ZrC, NbC, NiAl, MoSi₂, TiSi₂, CoSi₂ and TiN, and 9 were too high. That misses our mark for the values. The other functionals erred alike. The cell's size and the search's limits explain a part. The rest, which wasn't tested, is probably that real samples are off stoichiometry, and diffuse by clusters of defects or along boundaries. So diffusion in a real film may be many decades faster. The barrier wasn't checked apart from the other terms. In tests, a final mesh 1.6 times as dense moved 9 barriers by 0.01 eV on average (0.4% of their size, and 0.03 eV at most), and 21 vacancies' formation energies by 0.03 eV on average (1.4% of their size, and 0.13 eV at most). Cells of twice the size moved 14 barriers by 0.09 eV on average (3.0% of their size, and 0.39 eV at most), and 12 vacancies' formation energies by 0.07 eV on average (2.3% of their size, and 0.29 eV at most). VASP in our DFT code's place moved 7 barriers by 0.01 eV on average (0.3% of their size, and 0.02 eV at most), and 4 vacancies' formation energies by 0.01 eV on average (0.3% of their size, and 0.02 eV at most). The search can miss a lower path or form. Of 53 routes that a test searched again, twice as hard and with other potentials, 4 ended with a saddle or a resting form over 0.1 eV lower, and 2 with one that much higher, by up to 23% of the barrier. Binding energies are less sure in proportion. The denser mesh moved 7 of them by 0.03 eV on average (9% of their size, and 0.06 eV at most), and the larger cells moved 10 by 0.04 eV (10%, and 0.14 eV at most).", "doubts": ["Some of these results are doubtful; see the notes after them."], "host": {"name": "CsCl-type RuSi", "structure": "CsCl type", "space_group": "Pm-3m (221)", "r²SCAN lattice constants, Å": [2.914, 2.914, 2.914], "r²SCAN bulk modulus, GPa": 279, "supercell": "108 sites, at least 12.36 Å from their images", "formation energy, eV per atom": {"r²SCAN": -0.65, "PBEsol": -0.71, "RPBE": -0.6, "optB86b-vdW": -0.59}, "r²SCAN mean Bader charges, e": {"Ru": -0.78, "Si": 0.78}, "r²SCAN chemical potentials, in eV from the pure elements'": {"Si-rich": {"Ru": -1.3, "Si": 0.0}}}, "values": {"migration barrier, eV": {"r²SCAN": 2.28, "PBEsol": 2.25, "RPBE": 2.1, "optB86b-vdW": 2.17}, "vacancy's formation energy, eV": {"against pure Si": {"PBEsol": 0.92, "RPBE": 0.47, "optB86b-vdW": 0.6}, "Ru-rich (where Si vacancies cost nothing)": {"r²SCAN": 0.0, "PBEsol": 0.0, "RPBE": 0.0, "optB86b-vdW": 0.0}, "Si-rich": {"PBEsol": 0.92, "RPBE": 0.47, "optB86b-vdW": 0.6}}, "activation energy with equilibrium vacancies, eV": {"Ru-rich (where Si vacancies cost nothing)": {"r²SCAN": 2.72, "PBEsol": 2.65, "RPBE": 2.41, "optB86b-vdW": 2.49}, "Si-rich": {"r²SCAN": 2.99, "PBEsol": 3.57, "RPBE": 2.88, "optB86b-vdW": 3.09}}, "binding energy of the lowest pair, eV": {"r²SCAN": -0.44, "PBEsol": -0.4, "RPBE": -0.31, "optB86b-vdW": -0.32}, "activation energy at a fixed concentration of vacancies, eV": {"r²SCAN": 2.72, "PBEsol": 2.65, "RPBE": 2.41, "optB86b-vdW": 2.49}, "r²SCAN binding energy of a pair 5.05 Å apart, partly with the quicker settings, eV": -0.56, "the path's highest hop that moves the guest": {"in which": "the guest moves 2.85 Å", "its top over the lowest pair, eV": {"r²SCAN": 2.28, "PBEsol": 2.25, "RPBE": 2.1, "optB86b-vdW": 2.17}}, "directions": "That barrier is for travel in all three dimensions."}, "rates": {"about": "Each is log₁₀ of a rate in s⁻¹, as ν exp(−E/kT) with that functional's energy. ν is 12 THz, the frequency in a sine-shaped well of the limiting hop's r²SCAN height, length and mass. That leaves out the entropy and the number of equivalent hops, which can add two or more decades, and an error of 0.1 eV is 0.75 decades at 400 °C.", "one pair's passages over the highest saddle": {"100 °C": {"r²SCAN": -17.7, "PBEsol": -17.3, "RPBE": -15.3, "optB86b-vdW": -16.2}, "400 °C": {"r²SCAN": -4.0, "PBEsol": -3.8, "RPBE": -2.6, "optB86b-vdW": -3.2}, "800 °C": {"r²SCAN": 2.4, "PBEsol": 2.5, "RPBE": 3.2, "optB86b-vdW": 2.9}}}, "the lowest form, in r²SCAN": {"form": "The guest is on a site of Si, 0.0 Å from its centre. Empty site: Si (4.1 Å from the guest).", "guest's nearest atoms' distances, Å": {"Ru": [2.57, 2.57, 2.58, 2.59, 2.59, 2.59, 2.59, 2.59], "Si": [2.82, 2.82, 2.83, 2.84, 2.84, 2.84]}, "guest's Bader charge, e": 0.84, "guest's Bader volume, Å³": 2.7, "guest's moment, μB": 0.0, "relaxation volume, Å³": -8.1, "atoms around the guest (x y z from it, Å)": "Ru 1.47 -1.52 1.46; Ru 1.47 1.52 1.46; Ru -1.49 1.49 -1.49; Ru -1.49 -1.49 -1.49; Ru -1.50 -1.49 1.50; Ru -1.50 1.49 1.50; Ru 1.50 1.49 -1.50; Ru 1.50 -1.49 -1.51; Si 0.02 -2.82 0.02; Si 0.02 2.82 0.02; Si 0.10 0.00 2.83; Si 0.00 0.00 -2.84; Si -2.84 0.00 0.00; Si 2.84 0.00 0.09"}, "the highest saddle, in r²SCAN": {"on a hop in which": "the guest moves 2.85 Å", "guest's nearest atoms' distances, Å": {"Ru": [2.26, 2.26, 2.26, 2.26]}, "guest's Bader charge, e": 0.82, "guest's Bader volume, Å³": 2.9, "guest's moment, μB": 0.0, "relaxation volume, Å³": -3.4, "atoms around the guest (x y z from it, Å)": "Ru 0.00 1.60 -1.60; Ru 0.00 -1.60 -1.60; Ru 0.00 1.60 1.60; Ru 0.00 -1.60 1.60; Si 1.45 0.00 -2.83; Si -1.45 0.00 -2.83; Si 1.44 -2.83 0.00; Si -1.44 -2.83 0.00; Si 1.44 2.83 0.00; Si -1.44 2.83 0.00; Si 1.45 0.00 2.83; Si -1.45 0.00 2.83"}, "path": {"about": "Energies here are r²SCAN's with the quicker settings, over form A, which is the lowest with the final ones. These hops can be repeated without end, and each round advances the guest by 1.68 Å along [1 -1 -1] on average.", "forms": {"A": {"energy, eV": 0.0, "form": "The guest is on a site of Si, 0.0 Å from its centre. Empty site: Si (4.1 Å from the guest)."}, "B": {"energy, eV": 0.56, "form": "The guest is on a site of Si, 0.03 Å from its centre. Empty site: Si (2.9 Å from the guest)."}}, "hops": [{"from": "A", "to": "B", "in which": "an atom of Si moves 2.72 Å", "top, eV": 2.08}, {"from": "B", "to": "B", "in which": "the guest moves 2.85 Å", "top, eV": 2.23}, {"from": "B", "to": "A", "in which": "an atom of Si moves 2.72 Å", "top, eV": 2.08}]}, "notes_on_the_results": {"doubts": ["In r²SCAN the guest and a vacancy on the Si sites still repel by 0.56 eV when 5.05 Å apart. If that comes from the cell's size, that site's solution, binding and activation energies are off by up to as much."]}, "run_times": ["r²SCAN relaxation of the perfect supercell, in our DFT code (108 atoms): 90 s on 16 vCPUs (Intel Xeon).", "r²SCAN single points at the full cutoff, on the fine mesh with a search for lower electronic states, and on the coarse mesh, in our DFT code, 6 runs (107 to 108 atoms): 41 to 46 s each on one H100.", "single points in PBEsol, RPBE, optB86b-vdW, in our DFT code, 4 runs (107 to 108 atoms): 11 to 26 s each on one H100.", "relaxations of a reference crystal or molecule in each functional, in our DFT code, 8 runs (2 to 8 atoms): 6 to 16 s each on 8 vCPUs (AMD EPYC, Intel Xeon).", "a search for forms and paths with the learned potential PET-OMat-S 1.0, which only proposes structures (107 atoms): 261 s on 8 vCPUs (Intel Xeon).", "a stretch of the search for the lowest path, which is many r²SCAN relaxations and elastic bands, in our DFT code (107 atoms): 76 s on one H100.", "a search for single sites' forms with the learned potential PET-OMat-S 1.0, which only proposes structures, 2 runs (107 to 108 atoms): 48 to 144 s each on 4 vCPUs (Intel Xeon).", "r²SCAN relaxations of one site, in our DFT code, 2 runs (107 to 108 atoms): 60 to 81 s each on 8 vCPUs (AMD EPYC, AMD EPYC 9755)."]}